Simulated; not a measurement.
{"material": "amorphous SiO₂/largely crystalline HfO₂ with an oxide layer of 50% Na and 50% Zr", "family": "dipole layers between amorphous silica and largely crystalline hafnia", "design": {"dopant": "Zr", "codopant": "Na", "share": 50}, "added_cations_1e14_per_cm2": {"Na": 3.63, "Zr": 3.63}, "method": "Learned potentials made this structure. NEP89 quenched the two films, and PET-MAD relaxed them, and then, with every mass set to 25 u, melted the middle of the stack at 5000 K, held it at 3200 K for 4.5 ps, cooled it to 1400 K in 9 ps and then to 100 K, and relaxed it. r²SCAN at 500 eV (PAW, Γ point, dipole correction) then relaxed it for up to 12 steps, towards 0.12 eV/Å. Atoms tagged 0 stayed where the potentials put them, and those tagged 2 moved as one body. The undoped stacks' and crystalline oxides' values were calculated beforehand in the DFT code, with the same PAW files. A threshold shift is the vacuum step of a blank, which is the same stack with a layer of HfO₂, less this stack's.", "check_against_measurements": "This method missed its check: for six elements, differences between mean shifts were 0.32 V off, where 0.25 was allowed and predicting no change gives 0.44. That supports a large change's direction, and not its size. The other quantities are unchecked. No measured shift was compared for Na. No measured shift was compared for Zr.", "limits": "There is no silicon channel, gate metal or fixed charge, and the layer was put at the interface by hand. The potentials have no explicit long-range electrostatics. PET-MAD's energies favour large dipoles more than r²SCAN's do, so it probably exaggerates differences between layers. The slab's free faces can set its gap. The melt's height is fixed by an assumed volume for each oxide, which the added thickness mostly repeats.", "note": "This is one small glass. Its step scatters from glass to glass by 0.6 to 1.2 V, depending on the layer, so only the mean of many is a prediction. A state's shares are as the DFT code divides it among the atoms, and another division would give other shares.", "zero_of_the_shifts": "The blank only adds HfO₂ to HfO₂, which should shift nothing, yet its vacuum step lies 0.26 ± 0.05 V from that of the stack with no layer, for an unknown cause. So the zero of these shifts is unsure by about that much, and those from the blank were mostly more negative than the measured ones.", "threshold_shift_of_all_cells_V": {"mean": -0.966, "standard_error": 0.083, "cells": 127, "mean_from_the_stack_with_no_layer": -0.701}, "r2SCAN": {"vacuum_step_hafnia_less_silica_eV": 0.356, "slab_gap_eV": 3.917, "highest_filled_state_shares": {"Si": 0.0, "O": 0.95, "Hf": 0.04, "Na": 0.0, "Zr": 0.0}, "lowest_empty_state_shares": {"Si": 0.24, "O": 0.7, "Hf": 0.0, "Na": 0.05, "Zr": 0.01}, "threshold_shift_V": -2.438, "largest_force_left_eV_per_angstrom": 0.116, "dopants": {"Na": {"effective_coordination_number": 3.81, "oxygen_bond_angstrom": 2.336, "share_of_its_oxygens_on_Si": 0.71, "share_of_its_oxygens_on_Hf": 0.36}, "Zr": {"effective_coordination_number": 4.77, "oxygen_bond_angstrom": 2.045, "share_of_its_oxygens_on_Si": 0.39, "share_of_its_oxygens_on_Hf": 0.61}}, "Si_O_Si_bridges": 43, "oxygens_on_one_Si": 10, "O_O_bonds": 0}, "structure_from_the_learned_potentials": {"cell_angstrom": [10.5, 10.5, 29.0], "elements": "Si Si Si O O Si O Si O O O O O Si O Si O Si O O O Si O O Si O O O O O Si Si Si O Si Si O Si O O O O Si O Si O O O O O Si Si O O O Si Si O O O Si O O Si O O O O O O O O Hf O O O Hf O O O O O O O O O O O Hf Hf O O O O Hf O Hf Hf Hf Hf Hf O O O O Hf O Hf O Hf Hf O O O O Hf O O Hf O Hf Hf Hf O O Hf Hf O Hf Hf O O O O Hf O O O O O O O O O O O Na Zr O Na Na Na O O Zr O Zr O O Zr O O", "tags": "100000100111101010100010000011111100110000011010001111111110111101101000122212212212222111111221112121211212122211211122211221112212212111221221111111111111111111", "positions_angstrom": [[4.391, 6.538, 12.077], [4.351, 6.326, 9.013], [2.448, 8.462, 8.164], [2.838, 4.144, 6.324], [7.627, 9.33, 5.466], [5.653, 1.527, 7.913], [5.202, 0.744, 9.232], [7.677, 0.293, 6.16], [6.146, 0.677, 6.594], [0.446, 7.006, 14.569], [8.564, 5.24, 15.772], [3.916, 6.27, 10.551], [5.981, 1.533, 15.588], [7.079, 5.138, 6.266], [9.454, 10.171, 12.185], [1.261, 4.443, 6.574], [1.783, 4.109, 10.856], [0.442, 7.311, 6.514], [4.334, 9.444, 11.014], [1.574, 8.473, 6.78], [0.241, 3.421, 5.772], [9.214, 2.897, 6.089], [6.996, 4.466, 12.145], [8.537, 1.519, 5.43], [8.112, 7.9, 6.096], [5.745, 7.101, 8.854], [7.882, 7.853, 7.717], [10.353, 6.924, 7.965], [10.047, 3.562, 10.44], [0.64, 0.141, 10.173], [0.068, 7.534, 9.454], [9.608, 10.205, 10.624], [7.417, 6.036, 11.819], [0.22, 6.128, 10.265], [7.291, 6.694, 8.706], [4.309, 4.074, 7.002], [5.455, 2.393, 12.828], [6.453, 3.54, 13.371], [3.362, 9.729, 8.512], [4.557, 2.524, 7.314], [8.149, 4.062, 5.704], [8.451, 0.153, 7.578], [8.473, 1.536, 8.447], [9.514, 8.623, 10.03], [3.964, 10.458, 9.817], [7.405, 5.312, 7.858], [1.507, 8.267, 9.465], [3.285, 7.091, 8.078], [7.002, 2.208, 8.516], [9.685, 7.836, 5.662], [3.622, 9.323, 12.495], [0.566, 3.345, 11.742], [7.786, 6.351, 10.229], [5.512, 4.297, 14.511], [0.021, 3.947, 13.092], [7.438, 2.245, 15.742], [1.647, 0.604, 11.306], [8.769, 0.908, 9.91], [8.412, 0.971, 15.865], [4.376, 4.826, 8.437], [3.906, 4.547, 14.302], [5.987, 6.808, 12.134], [1.076, 1.855, 12.15], [0.619, 4.623, 9.755], [0.984, 4.418, 8.193], [3.0, 1.091, 10.512], [4.369, 10.145, 13.638], [9.368, 2.627, 7.687], [2.528, 4.64, 19.863], [7.318, 6.586, 5.532], [1.026, 5.926, 5.936], [5.529, 4.662, 6.076], [1.387, 9.991, 19.465], [3.855, 6.433, 21.748], [6.342, 1.187, 23.507], [3.855, 9.933, 21.75], [3.944, 4.694, 18.42], [6.384, 6.434, 21.55], [1.137, 6.429, 21.571], [5.277, 4.701, 19.948], [6.341, 4.685, 23.504], [3.543, 1.179, 23.568], [2.503, 1.34, 19.587], [8.782, 8.181, 23.57], [1.097, 4.68, 23.527], [6.342, 8.19, 23.5], [9.112, 2.926, 21.756], [7.663, 3.114, 17.09], [6.62, 9.921, 19.364], [3.827, 8.195, 18.081], [10.485, 8.126, 19.956], [7.715, 4.568, 19.26], [8.018, 6.613, 17.917], [6.384, 9.94, 21.546], [2.394, 6.43, 23.151], [3.338, 1.386, 16.123], [1.299, 6.374, 19.496], [6.597, 2.883, 19.332], [10.229, 1.178, 22.05], [9.416, 1.003, 17.684], [7.635, 9.931, 23.135], [7.763, 8.213, 19.829], [1.139, 9.931, 21.57], [5.05, 2.968, 18.019], [0.129, 6.64, 17.687], [2.394, 2.929, 23.15], [3.07, 3.118, 14.205], [10.226, 4.678, 22.053], [0.402, 1.402, 16.008], [7.635, 6.431, 23.137], [2.394, 9.93, 23.151], [9.111, 9.929, 21.754], [2.464, 8.123, 19.604], [10.459, 4.77, 19.841], [6.386, 2.929, 21.548], [1.165, 2.986, 19.468], [5.132, 6.402, 17.998], [2.463, 3.204, 17.787], [7.634, 2.928, 23.137], [3.542, 8.18, 23.567], [4.973, 4.683, 22.031], [1.731, 6.58, 16.094], [6.592, 6.468, 19.41], [1.139, 2.925, 21.568], [3.857, 2.932, 21.752], [9.202, 8.18, 18.388], [3.924, 1.13, 18.146], [3.002, 8.047, 16.234], [4.972, 8.184, 22.029], [4.974, 1.183, 22.03], [5.282, 1.122, 19.852], [1.098, 8.182, 23.528], [8.781, 4.678, 23.568], [2.765, 9.979, 18.015], [10.228, 8.181, 22.053], [8.01, 9.681, 17.77], [0.002, 1.161, 19.846], [7.789, 1.271, 19.109], [1.098, 1.182, 23.528], [8.784, 1.177, 23.569], [2.623, 6.205, 17.942], [9.112, 6.43, 21.758], [3.541, 4.682, 23.566], [5.242, 9.91, 17.824], [3.86, 5.195, 12.806], [3.273, 5.336, 15.511], [10.235, 8.219, 12.817], [1.639, 2.818, 15.987], [0.673, 4.612, 15.76], [9.717, 1.063, 13.954], [3.979, 3.336, 11.056], [6.652, 9.813, 16.01], [2.096, 9.924, 12.345], [8.637, 6.412, 12.782], [9.042, 4.776, 17.653], [0.024, 9.826, 17.946], [4.398, 1.467, 14.45], [3.581, 7.742, 12.779], [10.224, 2.97, 17.961], [9.782, 5.418, 14.312], [5.248, 8.221, 19.841], [7.713, 2.978, 14.266]]}, "structure_after_r2SCAN": {"cell_angstrom": [10.5, 10.5, 29.0], "elements": "Si Si Si O O Si O Si O O O O O Si O Si O Si O O O Si O O Si O O O O O Si Si Si O Si Si O Si O O O O Si O Si O O O O O Si Si O O O Si Si O O O Si O O Si O O O O O O O O Hf O O O Hf O O O O O O O O O O O Hf Hf O O O O Hf O Hf Hf Hf Hf Hf O O O O Hf O Hf O Hf Hf O O O O Hf O O Hf O Hf Hf Hf O O Hf Hf O Hf Hf O O O O Hf O O O O O O O O O O O Na Zr O Na Na Na O O Zr O Zr O O Zr O O", "tags": "100000100111101010100010000011111100110000011010001111111110111101101000122212212212222111111221112121211212122211211122211221112212212111221221111111111111111111", "positions_angstrom": [[4.449, 6.579, 12.053], [4.351, 6.326, 9.013], [2.448, 8.462, 8.164], [2.838, 4.144, 6.324], [7.627, 9.33, 5.466], [5.653, 1.527, 7.913], [5.24, 0.704, 9.21], [7.677, 0.293, 6.16], [6.146, 0.677, 6.594], [0.548, 7.111, 14.495], [8.759, 5.326, 15.728], [3.919, 6.313, 10.545], [6.113, 1.613, 15.506], [7.079, 5.138, 6.266], [9.51, 10.244, 12.172], [1.261, 4.443, 6.574], [1.809, 4.121, 10.843], [0.442, 7.311, 6.514], [4.37, 9.426, 10.987], [1.574, 8.473, 6.78], [0.241, 3.421, 5.772], [9.214, 2.897, 6.089], [7.072, 4.504, 12.054], [8.537, 1.519, 5.43], [8.112, 7.9, 6.096], [5.745, 7.101, 8.854], [7.882, 7.853, 7.717], [10.353, 6.924, 7.965], [10.078, 3.537, 10.41], [0.659, 0.172, 10.129], [0.069, 7.534, 9.461], [9.638, 10.23, 10.611], [7.477, 6.078, 11.79], [0.228, 6.123, 10.253], [7.291, 6.694, 8.706], [4.309, 4.074, 7.002], [5.563, 2.429, 12.762], [6.567, 3.576, 13.294], [3.362, 9.729, 8.512], [4.557, 2.524, 7.314], [8.149, 4.062, 5.704], [8.451, 0.153, 7.578], [8.473, 1.536, 8.447], [9.535, 8.645, 10.033], [3.993, 10.446, 9.808], [7.405, 5.312, 7.858], [1.507, 8.265, 9.46], [3.285, 7.091, 8.078], [7.002, 2.208, 8.516], [9.685, 7.836, 5.662], [3.659, 9.339, 12.474], [0.597, 3.333, 11.717], [7.843, 6.383, 10.198], [5.65, 4.352, 14.432], [0.027, 3.926, 13.048], [7.568, 2.34, 15.672], [1.678, 0.597, 11.271], [8.774, 0.914, 9.901], [8.547, 1.074, 15.784], [4.376, 4.826, 8.437], [4.045, 4.6, 14.269], [6.043, 6.852, 12.078], [1.137, 1.854, 12.121], [0.636, 4.623, 9.756], [0.984, 4.418, 8.193], [3.036, 1.088, 10.485], [4.417, 10.211, 13.562], [9.368, 2.627, 7.687], [2.66, 4.757, 19.741], [7.318, 6.586, 5.532], [1.026, 5.926, 5.936], [5.529, 4.662, 6.076], [1.541, 10.089, 19.345], [3.987, 6.547, 21.619], [6.474, 1.301, 23.378], [3.987, 10.047, 21.621], [4.081, 4.808, 18.288], [6.516, 6.548, 21.421], [1.269, 6.543, 21.442], [5.404, 4.816, 19.814], [6.473, 4.798, 23.376], [3.674, 1.293, 23.439], [2.644, 1.45, 19.468], [8.914, 8.295, 23.442], [1.228, 4.794, 23.398], [6.474, 8.304, 23.371], [9.243, 3.04, 21.627], [7.787, 3.227, 17.005], [6.768, 10.025, 19.245], [3.975, 8.297, 17.963], [10.628, 8.23, 19.834], [7.846, 4.66, 19.192], [8.17, 6.698, 17.842], [6.516, 10.054, 21.417], [2.526, 6.544, 23.022], [3.451, 1.48, 16.048], [1.445, 6.493, 19.375], [6.714, 2.985, 19.229], [10.361, 1.292, 21.922], [9.574, 1.074, 17.61], [7.767, 10.045, 23.006], [7.903, 8.328, 19.717], [1.27, 10.045, 21.441], [5.18, 3.071, 17.899], [0.29, 6.755, 17.558], [2.525, 3.043, 23.022], [3.202, 3.184, 14.144], [10.358, 4.792, 21.924], [0.548, 1.443, 15.892], [7.766, 6.545, 23.009], [2.525, 10.044, 23.022], [9.243, 10.043, 21.625], [2.611, 8.233, 19.488], [10.575, 4.885, 19.665], [6.518, 3.043, 21.419], [1.322, 3.098, 19.341], [5.288, 6.507, 17.862], [2.602, 3.333, 17.678], [7.766, 3.041, 23.008], [3.674, 8.294, 23.438], [5.105, 4.797, 21.902], [1.877, 6.683, 15.993], [6.721, 6.582, 19.294], [1.271, 3.038, 21.44], [3.989, 3.046, 21.623], [9.345, 8.275, 18.28], [4.08, 1.218, 18.052], [3.139, 8.152, 16.101], [5.104, 8.298, 21.9], [5.106, 1.297, 21.902], [5.421, 1.224, 19.729], [1.23, 8.296, 23.399], [8.912, 4.791, 23.44], [2.925, 10.078, 17.908], [10.359, 8.295, 21.924], [8.177, 9.79, 17.664], [0.132, 1.272, 19.686], [7.921, 1.384, 18.994], [1.23, 1.296, 23.399], [8.916, 1.291, 23.44], [2.778, 6.339, 17.835], [9.244, 6.544, 21.63], [3.673, 4.796, 23.437], [5.404, 10.016, 17.693], [3.951, 5.224, 12.766], [3.472, 5.426, 15.479], [10.183, 8.314, 12.877], [1.744, 2.886, 15.92], [0.89, 4.713, 15.579], [9.843, 1.178, 13.904], [3.978, 3.336, 11.202], [6.844, 9.886, 15.894], [2.123, 9.9, 12.28], [8.688, 6.476, 12.748], [9.181, 4.853, 17.638], [0.187, 9.906, 17.829], [4.514, 1.517, 14.402], [3.646, 7.766, 12.788], [10.417, 3.07, 17.783], [9.929, 5.486, 14.256], [5.385, 8.331, 19.702], [7.839, 3.051, 14.185]]}, "run_times": ["melt and quench of 2 cells with the learned potential PET-MAD, 64 runs (162 atoms): 2,088 to 6,656 s each on 4 vCPUs (AMD EPYC, Intel Xeon).", "r²SCAN relaxation, 127 runs (162 atoms): 109 to 982 s each on 16 vCPUs (AMD EPYC, Intel Xeon).", "HSE06 single point, 4 runs (162 atoms): 477 to 1,001 s each on 16 vCPUs (AMD EPYC, Intel Xeon)."]}